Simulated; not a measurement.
{"formula": "BaSrPdIn", "space_group": "R3m", "property": "relaxed structure and formation energy", "method": {"name": "r²SCAN+rVV10", "program": "dft", "known_error": "On layered crystals in our tests, it missed measured formation enthalpies by 0.08 eV per atom and volumes by 1.9% on average. Its competing phases and elements may have used any of our builds. Put on one zero, their energies agreed within 0.13 meV per atom in nine of ten, but about one magnetic run in fifty ended in another state."}, "notes": ["A learned potential took the relaxation's first steps, and DFT finished it. No distortion of lower symmetry was looked for, except any that an order of spins or orbitals brings, so the crystal may be unstable against one.", "The hull is built from a list of measured and predicted phases of these elements, in the same method. Most of those were relaxed by a learned potential and then loosely by DFT, which in a few left the potential's cell as it was.", "In our tests the cohesive energies of 22 transition metals missed by 0.4 eV per atom on average, and a compound carries its elements' errors in proportion.", "The states at the Fermi level are averaged over about 0.1 eV.", "Our list of phases has no other structure of this formula, so none was compared.", "r²SCAN+rVV10 can give a metal moments that are too large, or that the real one lacks, and can choose the wrong order."], "caution": "Some of these results are doubtful; see the notes after them.", "values": {"formation_energy_eV_per_atom": -0.491, "energy_above_hull_meV_per_atom": 113, "cohesive_energy_eV_per_atom": 3.31, "band_gap_eV": 0.0, "states_at_fermi_level_per_eV_per_atom": 0.81, "unenhanced_sommerfeld_coefficient_mJ_per_K2_per_mol_of_atoms": 1.91, "density_g_per_cm3": 4.78, "volume_Å3_per_atom": 38.75, "magnetic_order": "ferromagnetic", "kind_of_order_is_decided_in_this_method": false, "net_moment_μB_per_formula_unit": 0.1, "dimensions_of_bonding": 2, "is_polar": true, "nearest_neighbours_Å": {"Pd–In": 2.72, "Sr–In": 3.35, "Ba–Pd": 3.47}, "neighbours": {"Ba": "3 Pd at 3.47 Å and 3 In at 3.51 Å", "Sr": "3 In at 3.35 Å and 3 Pd at 3.38 Å", "Pd": "3 In at 2.72 Å, 3 Sr at 3.38 Å and 3 Ba at 3.47 Å", "In": "3 Pd at 2.72 Å, 3 Sr at 3.35 Å and 3 Ba at 3.51 Å"}, "lowest_mixture_of_other_formulas": [{"formula": "Sr2Pd2In", "space_group": "C2/c", "share_of_atoms": 0.417, "formation_energy_eV_per_atom": -0.696, "structure_is_from": "the Materials Project"}, {"formula": "BaIn", "space_group": "Cmcm", "share_of_atoms": 0.25, "formation_energy_eV_per_atom": -0.594, "structure_is_from": "the Materials Project"}, {"formula": "Ba5Pd2In", "space_group": "I4/mcm", "share_of_atoms": 0.2, "formation_energy_eV_per_atom": -0.486, "structure_is_from": "Alexandria"}, {"formula": "Sr5Pd2In", "space_group": "I4/mcm", "share_of_atoms": 0.133, "formation_energy_eV_per_atom": -0.509, "structure_is_from": "Alexandria"}], "energy_above_that_mixture_meV_per_atom": 113}, "structure": {"cell": {"a": 4.707, "c": 24.233}, "sites": [["Ba", "3a", 0, 0, 0], ["Sr", "3a", 0, 0, 0.1722], ["Pd", "3a", 0, 0, 0.4225], ["In", "3a", 0, 0, 0.758]], "relaxed_in": "r²SCAN+rVV10", "before_relaxation": {"source": "a calculated one from the Alexandria database", "space_group": "R3m", "cell": {"a": 4.771, "c": 24.379}, "sites": [["Ba", "3a", 0, 0, 0], ["Sr", "3a", 0, 0, 0.171], ["Pd", "3a", 0, 0, 0.4243], ["In", "3a", 0, 0, 0.7568]]}}, "notes_on_the_results": {"notes": ["In a separate calculation of its elastic constants at 0 K, a strain lowered the structure's energy, so it came out mechanically unstable. These values are for it undistorted.", "The strongest bonds, judged by their lengths, form layers, and the shortest contact between those is Ba–Sr at 4.76 Å.", "The formation energy is relative to bcc Ba, fcc Sr (ferromagnetic in r²SCAN+rVV10, unlike the real metal; the moments lower that metal by about 8 meV per Sr atom), fcc Pd (ferromagnetic in r²SCAN+rVV10, unlike the real metal; the moments lower that metal by about 10 meV per Pd atom) and fcc In.", "The magnetic order is undecided, since no order with opposed spins was tried."]}, "run_times": {"relaxation_and_ground_state": ["The learned potential PET-MAD, first guess at the structure, which DFT may not use (4 atoms): 20 s on 4 vCPUs (AMD EPYC).", "r²SCAN+rVV10 single point, 4 runs (4 atoms): from 8 s (256 k-points, light settings) to 17 s (256 k-points, spin-polarised, light settings) on 4 vCPUs (AMD EPYC), summing to 54 s.", "r²SCAN+rVV10 relaxation, 3 runs (4 atoms): from 22 s (1,372 k-points, 5 steps) to 38 s (1,372 k-points, spin-polarised, 4 steps) on 16 vCPUs (AMD EPYC), summing to 84 s.", "r²SCAN+rVV10 relaxation (4 atoms, 256 k-points, 5 steps): 22 s on 4 vCPUs (AMD EPYC).", "r²SCAN+rVV10 single point with band energies (4 atoms, 1,372 k-points, bands at 154 k-points, spin-polarised): 25 s on 16 vCPUs (AMD EPYC).", "Together these used 35 vCPU-minutes."]}}